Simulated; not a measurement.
{"series": "Exchange of Br in MBr3 with H2, in the gas", "what_changes": "the central atom, M", "about": "These values are gathered from the members' own records, and the series may have further members that aren't given here. A pair of members is compared in the methods that have both. The methods disagree on it if two put it in opposite orders, each by more than any stated margin, and it's otherwise too close to tell if one is within that margin. Signs are counted likewise. A percentage is null where the mean size is within the margin. Agreement between methods doesn't show that they're right.", "quantities": [{"quantity": "the reaction's enthalpy at 298 K, in kJ/mol", "methods_and_checks": ["Single points, in Gaussian bases, on PBE0-D3(BJ) structures, with shared vibrational and spin–orbit terms. CCSD(T) is in a triple-zeta basis, with MP2's correction to quadruple zeta. A member may never have been made. The check that follows covers only the members that are marked as within it. On 30 measured exchange enthalpies (nearly all the mean, per ligand, of replacing all of a centre's halides, methyls or hydrides with HF or water), ωB97M-V is off by a mean of 5 kJ/mol (11%), and passes the marks that were set beforehand."], "members": [{"member": "RuBr3", "note": "The DFT code warned of RuBr3 in CCSD(T) (reference not lowest), so that method's value is less sure.", "ωB97M-V": 24.3, "PBE0-D3(BJ)": 34.2, "r²SCAN-D4": 53.9, "ωB97M(2)": 40.7, "CCSD(T)": 30.4}, {"member": "RhBr3", "note": "The methods disagree on the spin of RhBr3: the triplet is lower in PBE0-D3(BJ) and r²SCAN-D4. Every value is for the singlet. The methods disagree on the spin of RhBr3: the quintet is lower in r²SCAN-D4. Every value is for the singlet. The methods disagree on the spin of RhHBr2: the triplet is lower in PBE0-D3(BJ) and r²SCAN-D4. Every value is for the singlet.", "ωB97M-V": 5.6, "PBE0-D3(BJ)": 17.3, "r²SCAN-D4": 32.1, "ωB97M(2)": 23.3, "CCSD(T)": 10.3}, {"member": "IrBr3", "note": "In ωB97M-V the singlet of IrBr3 is only 19 kJ/mol higher, which is too little to be sure of its spin. The DFT code warned of IrBr3 in CCSD(T) (reference not lowest), so that method's value is less sure. The DFT code warned of IrHBr2 in CCSD(T) (reference not lowest), so that method's value is less sure.", "ωB97M-V": -9.6, "PBE0-D3(BJ)": -2.0, "r²SCAN-D4": 6.3, "ωB97M(2)": 1.4, "CCSD(T)": -8.0}], "agreement": {"margin": 4.0, "all methods": {"on_each_member's_sign": {"agree": 2, "disagree": 1}, "on_each_pair's_order": {"agree": 3, "disagree": 0}}, "PBE0-D3(BJ) against ωB97M-V": {"on_each_member's_sign": {"agree": 2, "disagree": 0, "too_close_to_tell": 1}, "on_each_pair's_order": {"agree": 3, "disagree": 0}, "mean_difference": 9.73, "mean_absolute_difference_as_percent_of_the_mean_size": 73.9, "mean_absolute_difference_in_changes_between_members_as_percent_of_their_mean_size": 12.1}, "r²SCAN-D4 against ωB97M-V": {"on_each_member's_sign": {"agree": 2, "disagree": 1}, "on_each_pair's_order": {"agree": 3, "disagree": 0}, "mean_difference": 24.0, "mean_absolute_difference_as_percent_of_the_mean_size": 182.3, "mean_absolute_difference_in_changes_between_members_as_percent_of_their_mean_size": 40.4}, "ωB97M(2) against ωB97M-V": {"on_each_member's_sign": {"agree": 2, "disagree": 0, "too_close_to_tell": 1}, "on_each_pair's_order": {"agree": 3, "disagree": 0}, "mean_difference": 15.0, "mean_absolute_difference_as_percent_of_the_mean_size": 114.2, "mean_absolute_difference_in_changes_between_members_as_percent_of_their_mean_size": 19.8}, "CCSD(T) against ωB97M-V": {"on_each_member's_sign": {"agree": 3, "disagree": 0}, "on_each_pair's_order": {"agree": 3, "disagree": 0}, "mean_difference": 4.13, "mean_absolute_difference_as_percent_of_the_mean_size": 31.4, "mean_absolute_difference_in_changes_between_members_as_percent_of_their_mean_size": 13.3}}}]}